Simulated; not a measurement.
{"material": "TaN on AlGaN₂(000-1)", "family": "contacts to nitride semiconductors", "design": {"semiconductor": "AlGaN2", "face": "(000-1)", "contact": "TaN"}, "name": "TaN on AlGaN₂(000-1)", "semiconductor": "AlGaN2", "semiconductor_face": "(000-1)", "contact": "TaN", "contact_structure": "rock salt", "contact_space_group": "Fm-3m", "spin": "none, so any magnetic order is left out", "terminating_element": null, "segregated_element": null, "method": "Periodic cells of alternating semiconductor and contact, each with two interfaces and its own orientation of the contact, which takes the strain. The learned potential PET-MAD chose each cell's endings and arrangement. Our DFT code then relaxed all but the semiconductor's middle in r²SCAN (PAW, 480 eV). A barrier joins r²SCAN's Fermi level to the bulk's HSE06 band edges through the electrostatic potential in that middle, with spin–orbit coupling in the valence edge. It is the named face's, and the interface energy is the mean of that face's and the opposite one's. The interface energy is against the bulk semiconductor and a bulk supercell of the strained contact that is free to distort, at the chemical potentials given, which are in the middle of any range that is left free, and against the pure element for any added atoms. That supercell has the area in which the cell was searched, and is at least 8 Å thick. The interface energy with no reservoir has each cell at the potentials that favour it least, of those that the two crystals allow with the difference between the two mixed elements held as given. A relaxation has settled once its forces are under 0.12 eV/Å and the next step promises under 0.03 eV, or once they are under 0.35 eV/Å and two steps have gained under 0.03 eV.", "check_against_measurements": {"summary": "This method failed its comparison with measurements on such contacts. Against published electron barriers of 13 contacts on GaN and AlN, it was 1.16 eV off (root mean square), though studies of n-type and p-type layers differ by more than that among themselves. Within one study, the difference between two contacts was 1.00 eV off, which is worse than the 0.42 eV of predicting none. AlGaN₂, BN, most compounds and interface energies are unchecked. That comparison came before the search was made to favour stoichiometric faces, and a rerun of most of its cases was still worse than predicting none. The calculated gaps of GaN and AlN are 3.15 and 5.61 eV, against a measured 3.43 (Liu et al., MRS Proceedings) and 6.02 (Physical Review B 82, 075208, 2010). So these values are this method's, and aren't known to be a real contact's.", "properties": {}}, "notes": ["across this face the ordered alloy is a stack of pure planes, and each face is tried with only three of its four endings, so which parent compound's layer the contact meets, and a surplus of up to a plane, needn't be a preference", "on this polar face the barrier is rough, as the potential's slope in the semiconductor's middle is followed in a straight line to the face", "every interface is clean and at 0 K; the search lets the outer 3 to 4 Å of each crystal mix, which for a reactive metal can take up most or all of the contact, as that may be only 11 Å thick", "the search is short and can miss the lowest arrangement, and the barriers have no image lowering or band bending", "the k-mesh is shifted to leave out the zone's centre, so states at a band's very edge aren't sampled; a negative barrier means that the Fermi level lies in the band, and its size is rough", "VASP supplied the band edges' small steps from the k-mesh to the true extrema, and the spin–orbit shift", "the two mixed elements' chemical potentials differ as the energies of formation of AlN and GaN do, or as nearly as the contact allows", "AlGaN₂ is an ordered crystal, which stands for the alloy with equal parts", "the search could add or remove outer atoms, so the element that meets the contact needn't be the one that usually ends this face"], "caution": "Some of these results are doubtful; see the notes after them.", "electron_barrier_eV": 1.85, "hole_barrier_eV": 2.33, "hse06_band_gap_eV": 4.18, "interface_energy_J_per_m2": -0.58, "interface_energy_with_no_reservoir_J_per_m2": 0.02, "values_are": "means over the cells", "cells_without_a_result": 0, "barrier_standard_error_eV": 0.34, "barrier_standard_error_is": "from these cells' scatter", "chemical_potentials_against_the_elements_eV": {"Al": -2.6, "Ga": -0.65, "N": -0.65, "Ta": -1.28}, "cells": [{"contact_face": "(111)", "contact_strains_percent": [1.2, 1.2], "area_angstrom2": 25.7, "formula": "Al11Ga12N42Ta16", "electron_barrier_eV": 1.51, "hole_barrier_eV": 2.67, "interface_energy_J_per_m2": -0.77, "rough_electron_barrier_at_the_opposite_face_eV": 1.4, "k_mesh": [6, 6, 1], "largest_force_eV_per_angstrom": 0.151, "relaxation_settled": false, "thickest_mixed_layer_angstrom": 0.2, "contact_atoms": 31, "contact_atoms_over_3.6_angstrom_from_the_semiconductors": 18, "structure_from_the_learned_potential": {"lattice_angstrom": [[4.718, 2.724, 0.0], [-4.718, 2.724, 0.0], [0.028, 0.19, 35.387]], "species": ["Ta", "Ta", "Ta", "N", "N", "N", "Ta", "Ta", "Ta", "N", "N", "N", "Ga", "Ga", "Ga", "N", "N", "N", "Al", "Al", "Al", "N", "N", "N", "Ga", "Ga", "Ga", "N", "N", "N", "Al", "Al", "Al", "N", "N", "N", "Ga", "Ga", "Ga", "N", "N", "N", "Al", "Al", "Al", "N", "N", "N", "Ga", "Ga", "Ga", "N", "N", "N", "Al", "Al", "N", "N", "Ta", "N", "Ta", "N", "N", "N", "Ta", "Ta", "N", "N", "N", "Ta", "Ta", "Ta", "N", "N", "N", "Ta", "Ta", "Ta", "N", "N", "N"], "cartesian_positions_angstrom": [[-3.248, 3.559, -13.356], [-0.017, 3.761, -13.404], [-1.415, 0.847, -13.399], [3.039, 1.802, -12.207], [1.657, 4.423, -12.225], [0.041, 1.942, -12.202], [0.004, 5.448, -11.046], [-1.57, 2.718, -10.974], [1.573, 2.71, -10.831], [-1.581, 0.908, -9.876], [-3.133, 3.631, -9.868], [0.005, 3.618, -9.876], [-1.566, 0.908, -7.913], [-0.002, 3.636, -7.914], [-3.146, 3.624, -7.906], [1.573, 2.724, -7.285], [-1.57, 2.722, -7.282], [-0.0, -0.002, -7.28], [-1.571, 2.723, -5.374], [0.001, -0.001, -5.372], [1.574, 2.723, -5.376], [-3.145, 3.63, -4.82], [-1.573, 0.906, -4.819], [0.001, 3.63, -4.819], [-3.145, 3.632, -2.846], [-1.573, 0.908, -2.846], [0.0, 3.632, -2.846], [-1.573, 2.724, -2.178], [0.0, 0.0, -2.178], [1.573, 2.724, -2.178], [-1.573, 2.724, -0.286], [0.0, 0.0, -0.286], [1.573, 2.724, -0.286], [-3.145, 3.632, 0.286], [-1.573, 0.908, 0.286], [0.0, 3.632, 0.286], [-3.145, 3.632, 2.252], [-1.573, 0.908, 2.252], [0.0, 3.632, 2.252], [-1.573, 2.724, 2.919], [0.0, 0.0, 2.919], [1.573, 2.724, 2.919], [-1.569, 2.722, 4.792], [-0.002, -0.002, 4.796], [1.573, 2.728, 4.792], [-3.146, 3.632, 5.387], [-1.573, 0.908, 5.409], [-0.0, 3.632, 5.409], [1.604, 0.927, 7.303], [3.115, 3.65, 7.343], [-0.001, 3.6, 7.343], [1.57, 2.706, 8.043], [-1.591, 2.734, 8.042], [0.017, 0.012, 8.04], [1.584, 2.765, 9.932], [-1.534, 2.717, 9.932], [3.117, 3.656, 10.426], [0.004, 3.598, 10.428], [4.727, 2.731, 10.034], [1.671, 0.967, 10.659], [1.754, 1.013, 12.768], [0.167, 0.122, 13.359], [1.738, 2.828, 13.378], [-1.399, 2.837, 13.402], [-1.453, 1.022, 14.415], [0.189, 3.764, 14.492], [0.058, 1.965, 15.777], [-2.939, 1.944, 15.698], [3.392, 1.966, 15.755], [0.303, 0.143, 16.9], [1.743, 2.79, 16.833], [-1.518, 2.904, 16.995], [0.215, 3.794, 18.138], [1.579, 1.211, 18.316], [-1.394, 0.924, 18.135], [-0.074, 2.084, 19.446], [-2.923, 2.026, 19.324], [3.297, 1.848, 19.414], [0.129, 0.183, 20.532], [1.652, 2.907, 20.688], [-1.592, 2.903, 20.852]]}, "structure_relaxed_in_r2scan": {"lattice_angstrom": [[4.718, 2.724, 0.0], [-4.718, 2.724, 0.0], [0.14, 0.081, 34.943]], "species": ["Ta", "Ta", "Ta", "N", "N", "N", "Ta", "Ta", "Ta", "N", "N", "N", "Ga", "Ga", "Ga", "N", "N", "N", "Al", "Al", "Al", "N", "N", "N", "Ga", "Ga", "Ga", "N", "N", "N", "Al", "Al", "Al", "N", "N", "N", "Ga", "Ga", "Ga", "N", "N", "N", "Al", "Al", "Al", "N", "N", "N", "Ga", "Ga", "Ga", "N", "N", "N", "Al", "Al", "N", "N", "Ta", "N", "Ta", "N", "N", "N", "Ta", "Ta", "N", "N", "N", "Ta", "Ta", "Ta", "N", "N", "N", "Ta", "Ta", "Ta", "N", "N", "N"], "cartesian_positions_angstrom": [[-3.26, 3.651, -13.346], [-0.029, 3.807, -13.658], [-1.452, 0.886, -13.399], [3.123, 1.734, -12.208], [1.605, 4.492, -12.252], [-0.015, 2.047, -12.276], [-0.009, 5.544, -11.084], [-1.46, 2.664, -10.916], [1.508, 2.633, -10.932], [-1.614, 0.913, -9.886], [-3.112, 3.632, -9.877], [0.007, 3.63, -9.867], [-1.576, 0.903, -7.935], [0.002, 3.642, -7.93], [-3.143, 3.626, -7.932], [1.572, 2.721, -7.276], [-1.569, 2.721, -7.277], [-0.001, 0.005, -7.276], [-1.572, 2.723, -5.382], [-0.001, 0.002, -5.38], [1.573, 2.723, -5.381], [-3.145, 3.631, -4.808], [-1.574, 0.908, -4.808], [0.001, 3.633, -4.809], [-3.145, 3.632, -2.846], [-1.573, 0.908, -2.846], [0.0, 3.632, -2.846], [-1.573, 2.724, -2.178], [0.0, 0.0, -2.178], [1.573, 2.724, -2.178], [-1.573, 2.724, -0.286], [0.0, 0.0, -0.286], [1.573, 2.724, -0.286], [-3.145, 3.632, 0.286], [-1.573, 0.908, 0.286], [0.0, 3.632, 0.286], [-3.145, 3.632, 2.252], [-1.573, 0.908, 2.252], [0.0, 3.632, 2.252], [-1.573, 2.724, 2.919], [0.0, 0.0, 2.919], [1.573, 2.724, 2.919], [-1.57, 2.722, 4.816], [-0.005, -0.002, 4.802], [1.571, 2.727, 4.816], [-3.154, 3.626, 5.37], [-1.566, 0.902, 5.396], [-0.002, 3.643, 5.396], [1.55, 0.896, 7.319], [3.168, 3.618, 7.364], [-0.001, 3.662, 7.365], [1.567, 2.705, 7.957], [-1.591, 2.73, 7.955], [0.026, 0.018, 8.115], [1.54, 2.738, 9.826], [-1.574, 2.69, 9.823], [3.035, 3.649, 10.314], [-0.04, 3.536, 10.31], [4.652, 2.691, 10.361], [1.7, 0.977, 10.518], [1.791, 1.002, 12.565], [0.07, 0.057, 12.667], [1.772, 2.872, 12.937], [-1.281, 2.835, 12.934], [-1.446, 1.066, 13.992], [0.248, 3.775, 14.008], [0.175, 1.979, 15.277], [-2.953, 2.136, 15.05], [3.45, 1.979, 15.299], [0.391, 0.135, 16.45], [1.84, 2.966, 16.325], [-1.499, 2.82, 16.417], [0.191, 3.749, 17.586], [1.766, 1.251, 17.782], [-1.246, 0.984, 17.711], [0.103, 2.159, 19.022], [-2.91, 1.992, 18.825], [3.449, 1.864, 19.006], [0.262, 0.281, 20.077], [1.821, 2.866, 20.231], [-1.568, 2.811, 20.353]]}}, {"contact_face": "(111)", "contact_strains_percent": [1.2, 1.2], "area_angstrom2": 25.7, "formula": "Al12Ga12N42Ta15", "electron_barrier_eV": 2.19, "hole_barrier_eV": 1.99, "interface_energy_J_per_m2": -0.39, "rough_electron_barrier_at_the_opposite_face_eV": 1.51, "k_mesh": [6, 6, 1], "largest_force_eV_per_angstrom": 0.193, "relaxation_settled": true, "thickest_mixed_layer_angstrom": 0.0, "contact_atoms": 30, "contact_atoms_over_3.6_angstrom_from_the_semiconductors": 18, "structure_from_the_learned_potential": {"lattice_angstrom": [[4.718, 2.724, 0.0], [-4.718, 2.724, 0.0], [-1.476, 0.904, 34.918]], "species": ["Ta", "Ta", "Ta", "N", "N", "N", "Ta", "Ta", "Ta", "N", "N", "N", "Ga", "Ga", "Ga", "N", "N", "N", "Al", "Al", "Al", "N", "N", "N", "Ga", "Ga", "Ga", "N", "N", "N", "Al", "Al", "Al", "N", "N", "N", "Ga", "Ga", "Ga", "N", "N", "N", "Al", "Al", "Al", "N", "N", "N", "Ga", "Ga", "Ga", "N", "N", "N", "Al", "Al", "Al", "N", "N", "N", "Ta", "N", "N", "N", "Ta", "Ta", "N", "N", "N", "Ta", "Ta", "Ta", "N", "N", "N", "Ta", "Ta", "Ta", "N", "N", "N"], "cartesian_positions_angstrom": [[-3.149, 3.49, -13.371], [-1.696, 1.004, -13.4], [0.124, 3.686, -13.369], [4.584, 2.749, -12.221], [-1.486, 2.81, -12.2], [1.622, 2.608, -12.212], [-3.142, 1.814, -11.042], [0.004, 1.808, -10.963], [-1.57, 4.526, -10.829], [1.576, 0.917, -9.867], [-0.008, 3.621, -9.869], [-1.558, 0.892, -9.874], [1.57, 0.902, -7.904], [-1.573, 0.912, -7.911], [0.008, 3.629, -7.907], [-1.57, 2.724, -7.282], [4.716, 2.722, -7.282], [1.576, 2.722, -7.282], [-1.571, 2.723, -5.374], [0.001, -0.001, -5.374], [1.575, 2.723, -5.373], [-3.145, 3.63, -4.819], [-1.572, 0.907, -4.818], [0.001, 3.63, -4.819], [-3.145, 3.632, -2.846], [-1.573, 0.908, -2.846], [0.0, 3.632, -2.846], [-1.573, 2.724, -2.178], [0.0, 0.0, -2.178], [1.573, 2.724, -2.178], [-1.573, 2.724, -0.286], [0.0, 0.0, -0.286], [1.573, 2.724, -0.286], [-3.145, 3.632, 0.286], [-1.573, 0.908, 0.286], [0.0, 3.632, 0.286], [-3.145, 3.632, 2.252], [-1.573, 0.908, 2.252], [0.0, 3.632, 2.252], [-1.573, 2.724, 2.919], [0.0, 0.0, 2.919], [1.573, 2.724, 2.919], [-1.573, 2.725, 4.808], [0.001, -0.001, 4.81], [1.575, 2.725, 4.809], [-3.148, 3.634, 5.391], [-1.57, 0.91, 5.391], [0.0, 3.627, 5.393], [1.563, 0.917, 7.341], [-1.562, 0.918, 7.342], [-0.0, 3.616, 7.346], [0.0, 5.428, 8.01], [1.597, 2.736, 8.021], [-1.598, 2.738, 8.022], [-0.006, 5.315, 9.876], [1.665, 2.798, 9.896], [-1.66, 2.789, 9.9], [0.0, 3.501, 10.487], [-1.447, 0.978, 10.508], [1.445, 0.98, 10.513], [0.021, 1.738, 11.898], [1.562, 2.725, 12.964], [-1.569, 2.721, 12.964], [-4.726, 2.73, 12.967], [-1.562, 4.49, 13.832], [1.591, 4.49, 13.834], [-3.039, 3.614, 15.313], [-0.026, 3.817, 15.279], [3.012, 3.62, 15.281], [-0.048, 5.64, 16.44], [-1.481, 2.712, 16.535], [1.426, 2.731, 16.421], [1.48, 4.552, 17.649], [0.166, 1.781, 17.876], [-1.602, 4.668, 17.659], [3.156, 3.768, 18.868], [-2.932, 3.535, 18.955], [-0.086, 3.621, 18.884], [0.033, 5.472, 20.066], [-1.447, 2.692, 20.376], [1.642, 2.732, 20.222]]}, "structure_relaxed_in_r2scan": {"lattice_angstrom": [[4.718, 2.724, 0.0], [-4.718, 2.724, 0.0], [-1.283, 0.803, 34.955]], "species": ["Ta", "Ta", "Ta", "N", "N", "N", "Ta", "Ta", "Ta", "N", "N", "N", "Ga", "Ga", "Ga", "N", "N", "N", "Al", "Al", "Al", "N", "N", "N", "Ga", "Ga", "Ga", "N", "N", "N", "Al", "Al", "Al", "N", "N", "N", "Ga", "Ga", "Ga", "N", "N", "N", "Al", "Al", "Al", "N", "N", "N", "Ga", "Ga", "Ga", "N", "N", "N", "Al", "Al", "Al", "N", "N", "N", "Ta", "N", "N", "N", "Ta", "Ta", "N", "N", "N", "Ta", "Ta", "Ta", "N", "N", "N", "Ta", "Ta", "Ta", "N", "N", "N"], "cartesian_positions_angstrom": [[-3.112, 3.472, -13.416], [-1.733, 1.027, -13.47], [0.073, 3.693, -13.323], [4.588, 2.834, -12.259], [-1.479, 2.753, -12.162], [1.596, 2.612, -12.22], [-3.162, 1.844, -11.058], [0.003, 1.799, -10.922], [-1.549, 4.546, -10.936], [1.573, 0.936, -9.868], [-0.015, 3.619, -9.87], [-1.557, 0.901, -9.872], [1.574, 0.905, -7.924], [-1.577, 0.909, -7.928], [0.004, 3.633, -7.925], [-1.571, 2.724, -7.277], [4.717, 2.725, -7.278], [1.574, 2.722, -7.276], [-1.572, 2.724, -5.38], [0.0, 0.0, -5.381], [1.574, 2.724, -5.379], [-3.145, 3.632, -4.81], [-1.572, 0.908, -4.81], [0.001, 3.632, -4.81], [-3.145, 3.632, -2.846], [-1.573, 0.908, -2.846], [0.0, 3.632, -2.846], [-1.573, 2.724, -2.178], [0.0, 0.0, -2.178], [1.573, 2.724, -2.178], [-1.573, 2.724, -0.286], [0.0, 0.0, -0.286], [1.573, 2.724, -0.286], [-3.145, 3.632, 0.286], [-1.573, 0.908, 0.286], [0.0, 3.632, 0.286], [-3.145, 3.632, 2.252], [-1.573, 0.908, 2.252], [0.0, 3.632, 2.252], [-1.573, 2.724, 2.919], [0.0, 0.0, 2.919], [1.573, 2.724, 2.919], [-1.574, 2.724, 4.814], [0.0, -0.003, 4.813], [1.575, 2.725, 4.814], [-3.15, 3.634, 5.383], [-1.567, 0.91, 5.382], [0.0, 3.627, 5.382], [1.56, 0.914, 7.348], [-1.557, 0.913, 7.348], [0.002, 3.615, 7.347], [0.001, 5.418, 8.005], [1.597, 2.736, 8.001], [-1.594, 2.736, 7.999], [0.002, 5.343, 9.906], [1.67, 2.773, 9.898], [-1.667, 2.774, 9.895], [0.001, 3.492, 10.493], [-1.457, 0.974, 10.487], [1.462, 0.972, 10.486], [-0.004, 1.838, 11.972], [1.555, 2.715, 12.974], [-1.556, 2.715, 12.981], [-4.716, 2.746, 12.966], [-1.538, 4.546, 13.845], [1.577, 4.52, 13.866], [-3.043, 3.566, 15.29], [-0.014, 3.788, 15.234], [3.008, 3.555, 15.246], [-0.05, 5.634, 16.437], [-1.434, 2.649, 16.478], [1.365, 2.653, 16.416], [1.525, 4.522, 17.577], [0.205, 1.685, 17.961], [-1.594, 4.575, 17.647], [3.132, 3.692, 18.907], [-2.856, 3.413, 19.04], [-0.004, 3.59, 18.888], [0.058, 5.378, 20.083], [-1.245, 2.613, 20.396], [1.77, 2.636, 20.245]]}}], "notes_on_the_results": {"notes": ["the relaxation of cell 1 stopped before it had settled, so those values aren't a fully relaxed interface's", "at this strain the contact's ideal crystal is unstable, and distorts in the cell as it does in the bulk; the interface energy is rough, since a thin film needn't distort just as that bulk does, and each 0.03 eV an atom between them is worth about 0.3 J/m², or 49% of the interface energy", "a negative interface energy may mean that the two crystals gain by reacting, or may come from where a free chemical potential was put in its range. The barrier is that of the arrangements found, and another search could give a different one", "the search could add or remove atoms at the chemical potentials given, as if from a reservoir, and the interface energy includes what that gained; had the two crystals been their only source, with pure elements left over or the alloy's proportions shifted, the same cells would give 0.02 J/m², or less if those elements reacted in turn"]}, "run_times": ["structure search with the learned potential PET-MAD, 3 runs (81 to 190 atoms): 296 to 620 s each on 16 vCPUs (AMD EPYC, Intel Xeon).", "r²SCAN relaxation in our DFT code, 2 runs (81 atoms): 285 to 389 s each on 16 vCPUs (AMD EPYC).", "r²SCAN single point in our DFT code (81 atoms): 131 s on 16 vCPUs (AMD EPYC).", "r²SCAN single point in our DFT code (81 atoms): 48 s on 16 vCPUs (AMD EPYC).", "r²SCAN single points of the bulk references in our DFT code (2 atoms): 4 s on 16 vCPUs (AMD EPYC).", "relaxation of the strained bulk contact with the learned potential PET-MAD, 2 runs (2 atoms): 16 s each on 4 vCPUs (AMD EPYC).", "relaxations of a shaken bulk supercell with the learned potential PET-MAD, 2 runs (24 atoms): 41 s each on 16 vCPUs (AMD EPYC).", "r²SCAN relaxation of a bulk supercell of the contact in our DFT code, 2 runs (24 atoms): 40 to 298 s each on 16 vCPUs (AMD EPYC, Intel Xeon).", "r²SCAN single point of a bulk supercell of the contact in our DFT code, 4 runs (24 atoms): 21 to 150 s each on 16 vCPUs (Intel Xeon)."]}